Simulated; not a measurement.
{"formula": "SeO2", "space_group": "P4_2/mbc", "property": "quasiparticle band gap", "method": {"name": "G₀W₀ from r²SCAN, without phonons or spin–orbit coupling, but for the values that name the coupling", "program": "dft", "known_error": "In our tests on 25 oxides such as SnO₂, CaO and LaAlO₃, G₀W₀ from r²SCAN missed 12 measured band gaps by 0.4 eV on average, either way, and lay 0.3 above 13 edges of absorption."}, "notes": ["For the gap with spin–orbit coupling, each band edge is moved as the coupling moves it in r²SCAN.", "Excitons absorb light below this gap: by some tens of meV in a covalent semiconductor, by up to several tenths of an eV in an oxide, and by 1 to 4 eV where molecular ions or separate groups, such as NO₂⁻ or VO₄³⁻, hold them.", "The DFT code gives the quasiparticle levels, and our own scripts extrapolate them in plane waves and k-points and interpolate them onto a denser mesh of k-points."], "values": {"band_gap_eV": 5.82, "gap_type": "indirect", "valence_top_at": "Z", "conduction_bottom_at": "M", "least_direct_gap_eV": 6.1, "least_direct_gap_at": "Z", "numerical_error_eV": 0.07, "quasiparticle_weight_at_valence_top": 0.76, "quasiparticle_weight_at_conduction_bottom": 0.81, "gap_between_the_same_states_in_r²SCAN_eV": 4.05, "gap_between_the_same_states_with_bare_exchange_eV": 13.0, "band_gap_with_spin_orbit_eV": 5.81, "least_direct_gap_with_spin_orbit_eV": 6.09}, "structure": {"cell": {"a": 8.283, "c": 5.065}, "sites": [["Se", "8h", 0.1352, 0.207, 0], ["O", "8g", 0.3622, 0.8622, 0.25], ["O", "8h", 0.0586, 0.8278, 0]], "relaxed_in": "r²SCAN+rVV10", "starting_structure": "a measured one from the Crystallography Open Database"}, "ground_state": {"method": "r²SCAN+rVV10", "program": "dft", "energy_above_hull_meV_per_atom": 0, "band_gap_eV": 4.03, "magnetic_order": "none"}, "notes_on_the_results": {"notes": ["G₀W₀ starts from r²SCAN without rVV10, whose gap on this structure is 4.05 eV.", "On 16 k-points, with the screening and the empty bands cut off at 100 eV, G₀W₀'s gap is an unconverged 5.60 eV. Extrapolating the mesh, from 8 and 16 points, changes that by −0.01 eV. Extrapolating the basis, by runs with harder PAW files and cutoffs of up to 260 eV on a coarser mesh, and by a remainder that is fitted to higher cutoffs in small cells, changes it by +0.22 eV. The numerical error is about ±0.07 eV, mostly from the basis.", "Spin–orbit coupling changes r²SCAN's gap by under 0.02 eV."]}, "run_times": {"this_property": ["G₀W₀@r²SCAN quasiparticle energies with their ground state, 4 runs (24 atoms): from 11 s (2 k-points, 901 bands, 100 eV screening cutoff) to 46 s (2 k-points, 1,784 bands, 165 eV screening cutoff) on 4 vCPUs (AMD EPYC), summing to 1.8 min.", "G₀W₀@r²SCAN quasiparticle energies with their ground state, 2 runs (24 atoms): 21 s (16 k-points, 901 bands, 100 eV screening cutoff) and 66 s (2 k-points, 3,420 bands, 260 eV screening cutoff) on 16 vCPUs (AMD EPYC).", "r²SCAN+rVV10 single point with band energies (24 atoms, 24 k-points, bands at 2 k-points): 10 s on 4 vCPUs (Intel Xeon Platinum 8488C).", "r²SCAN single point, 2 runs (24 atoms): 8 s (24 k-points) and 16 s (128 k-points) on 4 vCPUs.", "r²SCAN single point with band energies (24 atoms, 24 k-points, bands at 38 k-points): 5 s on 16 vCPUs (AMD EPYC).", "r²SCAN single point with band energies (24 atoms, 24 k-points, bands at 10 k-points): 12 s on 4 vCPUs (AMD EPYC).", "r²SCAN+SOC single point with band energies (24 atoms, 24 k-points, with a search for the band edges over many further k-points): 14 s on 16 vCPUs (AMD EPYC).", "Together these used 39 vCPU-minutes."]}}